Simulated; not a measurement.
{"formula": "LaAg2Sn", "space_group": "P6_3/mmc", "property": "optical response and colour of a metal", "method": {"name": "r²SCAN", "program": "dft", "known_error": "In our tests on 21 metals, its reflectance near 633 nm missed the measured one by 4 percentage points in the median, but by 19 to 28 in copper, TiN and AuAl₂, and in an earlier test by 38 in VN."}, "notes": ["The spectrum is that of independent particles, without local fields or spin–orbit coupling. The free electrons' damping isn't calculated, but taken as 0.1 eV. The transitions between bands are smeared by 0.1 eV, and their lifetimes, which would smooth peaks and dips, are left out.", "A reflectance is a flat surface's at normal incidence, and the colour is that of its mirror reflection in daylight. They and ε are means over polarisations. The film is free-standing and has that mean ε, and the sunlight is AM1.5G. The sphere is far smaller than the wavelength, and a value for a range is a mean over photon energy.", "r²SCAN puts the filled d bands of Ag too high, so any transitions from them begin too low, in a true metal by some tenths of an eV. r²SCAN misplaces the f levels of La, so the transitions from or to them are unreliable.", "The lowest plasmon is taken as the first energy at which ε₁ rises through zero with an ε₂ under 2, or under 5 if that zero is sharp. The strongest peak of energy loss can lie far higher. Over 8 eV ε₁ often grazes zero, so the plasmon can be many eV wide, and another zero could have counted. Its energy hasn't been tested against measurement."], "structure": {"cell": {"a": 4.814, "c": 9.629}, "sites": [["La", "2c", "1/3", "2/3", 0.25], ["Ag", "4f", "1/3", "2/3", 0.5942], ["Sn", "2a", 0, 0, 0]], "relaxed_in": "r²SCAN", "starting_structure": "a calculated one from the Alexandria database"}, "values": {"unscreened_plasma_energy_of_free_electrons_eV": 3.67, "least_unscreened_plasma_energy_over_polarisations_eV": 3.1, "polarisation_of_plasmon_and_onset": "across c", "lowest_plasmon_eV": 11.2, "interband_onset_eV": null, "reflectance_percent": {"450 nm": 49, "550 nm": 50, "633 nm": 49, "650 nm": 49}, "permittivity_at_633_nm": {"ε1": 4.0, "ε2": 18}, "interband_ε2": {"0.5 eV": 45, "0.75 eV": 32, "1 eV": 23, "1.25 eV": 12, "1.5 eV": 13, "2 eV": 18, "3 eV": 14, "5 eV": 6.9}, "colour_CIELAB": {"L*": 76, "a*": 0, "b*": 0, "C*": 0}, "sunlight_absorbed_by_an_opaque_piece_percent": 48, "daylight_through_a_10_nm_film_percent": 26, "width_of_hyperbolic_range_eV": 0.0, "absorption_of_a_small_sphere_in_water_um2_per_um3": {"400 to 700 nm": 15, "700 to 1350 nm": 7.6}, "mean_interband_ε2_from_800_to_2500_nm": 23}, "ground_state": {"method": "r²SCAN", "program": "dft", "energy_above_hull_meV_per_atom": 107, "magnetic_order": "none"}, "notes_on_the_results": {"notes": ["The free electrons' plasma energy is 3.67 eV (3.9 across c and 3.1 along c). The plasmon is given for light polarised across c, where the crystal conducts best. That polarisation's ε₁ first rises through zero at 1.32 eV, but with an ε₂ of 12 that is too damped to count as a plasmon. The lowest zero that is sharp, or has little loss, is the plasmon at 11.20 eV.", "Up to 8 eV, the mean ε₂ of the transitions between bands has local peaks of 18 at 1.9 eV and 4.6 at 6.9 eV. For light polarised across c, the ε₂ of the transitions between bands is already over 1 at 0.3 eV, the lowest energy that is looked at, so no onset is given. A clear window, in which it stays under 1 just above the plasmon, is looked for only where the plasmon lies under 5 eV.", "At 633 nm, depending on the polarisation, it reflects 51% across c and 46% along c, a contrast of 5 points.", "Between 0.5 and 5 eV, a small sphere of it in water absorbs with its most prominent peak at 1.28 eV, where its cross-section for each volume is 11 μm² per μm³ and ε is −2.1 + 12i for the polarisation that absorbs most. By 5 eV that cross-section has risen further, to 74. The sphere's plasmon needs ε₁ near −3.5 and a small ε₂.", "From 2.36 eV to 3.43 eV, ε₁ is negative for one polarisation and positive for another, and that is the widest of several such stretches. But to count as hyperbolic it has to be larger in size than ε₂ in both, and no such range is 0.05 eV wide. Within that stretch it comes nearest at 2.97 eV, where ε is −3.1 + 14i across c and 3.0 + 14i along c."]}, "run_times": {"this_property": ["r²SCAN single point with independent-particle optics (8 atoms, 405 k-points, 143 bands, k·p interpolation between the k-points): 2.1 min on 4 vCPUs (Intel Xeon)."]}}